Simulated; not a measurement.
{"formula": "Rb2KNpCl6", "space_group": "P2_1/c", "property": "electric field gradients and quadrupole couplings", "method": {"name": "r²SCAN+U (U = 1 eV on Np)", "program": "dft", "known_error": "In our tests on 74 crystals, none a known magnet or with a U, 83 quadrupole couplings lay typically 10% from the measured ones, but small ones can be far off, and in four salts with nearly degenerate d orbitals Fe's Mössbauer splittings were mostly 1.6 to 3 times too large."}, "notes": ["The gradients are for atoms at rest. Vzz is the tensor's principal value of largest size. A coupling is the size of eQVzz/h, for the isotope's tabulated quadrupole moment Q (Stone, IAEA, INDC(NDS)-0833, 2021). A site's number counts its element's sites in the structure's order.", "Spin–orbit coupling is left out, which can move the gradients at and beside Np. In our tests it moved some heavy elements' by next to nothing, and Bi's in Bi₂Se₃ by over half.", "The gradients are those of the magnetic state, whose order, uneven filling of the orbitals or slight distortion can give a site a gradient or an asymmetry that the structure's symmetry forbids. Where it makes a site's atoms differ, the largest is given. An NQR line leaves out the hyperfine field of that order, which would split it.", "The remaining notes are on the crystal's structure and ground state.", "The ground state's moments on neptunium are the spins alone, without the orbital moments that spin–orbit coupling brings. The real moments on neptunium, and their order, may be quite different, or they may vanish.", "With spin–orbit coupling a gap in r²SCAN+U is usually too narrow, so it needn't be nearer the real one than the gap without.", "r²SCAN+U can choose the wrong magnetic order, or give one to a crystal that really has none."], "caution": "Some of these results are doubtful; see the notes after them.", "structure": {"cell": {"a": 7.634, "b": 8.166, "c": 13.452, "beta": 125.23}, "sites": [["Rb", "4e", 0.2762, 0.0733, 0.7498], ["K", "2a", 0, 0, 0], ["Np", "2d", 0.5, 0, 0.5], ["Cl", "4e", 0.149, 0.0463, 0.2645], ["Cl", "4e", 0.2671, 0.6853, 0.0565], ["Cl", "4e", 0.3854, 0.2162, 0.0612]], "relaxed_in": "r²SCAN+U (U = 1 eV on Np)", "starting_structure": "a calculated one from the Alexandria database"}, "values": {"sites": {"Rb": {"Vzz_1e21_V_per_m2": -1.94, "asymmetry": 0.72, "isotope": "87Rb", "quadrupole_coupling_size_MHz": 6.25, "highest_NQR_line_MHz": 3.39}, "K": {"Vzz_1e21_V_per_m2": -0.32, "asymmetry": 0.9, "isotope": "39K", "quadrupole_coupling_size_MHz": 0.473, "highest_NQR_line_MHz": 0.267}, "Np": {"Vzz_1e21_V_per_m2": null}, "Cl1": {"Vzz_1e21_V_per_m2": 2.88, "asymmetry": 0.4, "Vzz_axis": "towards a neighbouring Np", "isotope": "35Cl", "quadrupole_coupling_size_MHz": 5.69, "highest_NQR_line_MHz": 2.92}, "Cl2": {"Vzz_1e21_V_per_m2": 2.57, "asymmetry": 0.4, "Vzz_axis": "towards a neighbouring Np", "isotope": "35Cl", "quadrupole_coupling_size_MHz": 5.08, "highest_NQR_line_MHz": 2.61}, "Cl3": {"Vzz_1e21_V_per_m2": 2.98, "asymmetry": 0.51, "Vzz_axis": "towards a neighbouring Np", "isotope": "35Cl", "quadrupole_coupling_size_MHz": 5.89, "highest_NQR_line_MHz": 3.07}}}, "ground_state": {"method": "r²SCAN+U", "program": "dft", "energy_above_hull_meV_per_atom": 21, "magnetic_order": "ferromagnetic", "kind_of_order_is_decided_in_this_method": false}, "notes_on_the_results": {"notes": ["In 10²¹ V/m², Vzz comes out as −10.5 (asymmetry 0.18) at Np. That isn't given as a value, since the f shell may be partly filled, and this calculation can't be relied on for which of its orbitals are filled.", "By Löwdin's projections, Cl1's p orbital along the axis of Vzz holds 1.82 electrons, and the two across it 1.90 each on average; Cl2's p orbital along the axis of Vzz holds 1.82 electrons, and the two across it 1.90 each on average; Cl3's p orbital along the axis of Vzz holds 1.82 electrons, and the two across it 1.90 each on average. These counts move charge from anions to cations, so they compare only between sites with like neighbours, and to about 0.03 electron. In our tests an imbalance of under 0.2 electron followed the gradient poorly.", "Where the asymmetry is near 1, Vzz's sign and axis say little.", "The remaining notes are on the crystal's structure and ground state.", "The magnetic order is undecided, since the lowest states are too close to rank with confidence. The spins lie 7.6 Å or more apart and hardly couple, so they would be paramagnetic at all but the lowest temperatures.", "The electrons with a U may settle in several states, and this is the lowest that a search found in this cell."]}, "run_times": {"this_property": ["r²SCAN+U single point with electric field gradients (20 atoms, 72 k-points, spin-polarised): 44 s on 16 vCPUs (AMD EPYC).", "r²SCAN+U single point (20 atoms, 72 k-points, spin-polarised): 73 s on 16 vCPUs (Intel Xeon).", "Together these used 31 vCPU-minutes."]}}